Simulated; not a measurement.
{"formula": "Rb2LiTiSb2", "space_group": "Ibam", "property": "electric field gradients and quadrupole couplings", "method": {"name": "r²SCAN+rVV10", "program": "dft", "known_error": "In our tests on 74 crystals, none a known magnet or with a U, 83 quadrupole couplings lay typically 10% from the measured ones, but small ones can be far off, and in four salts with nearly degenerate d orbitals Fe's Mössbauer splittings were mostly 1.6 to 3 times too large."}, "notes": ["The gradients are for atoms at rest. Vzz is the tensor's principal value of largest size. A coupling is the size of eQVzz/h, for the isotope's tabulated quadrupole moment Q (Stone, IAEA, INDC(NDS)-0833, 2021).", "Spin–orbit coupling is left out, which can move the gradients at and beside Sb. In our tests it moved some heavy elements' by next to nothing, and Bi's in Bi₂Se₃ by over half.", "The gradients are those of the magnetic state, whose order, uneven filling of the orbitals or slight distortion can give a site a gradient or an asymmetry that the structure's symmetry forbids. Where it makes a site's atoms differ, the largest is given. An NQR line leaves out the hyperfine field of that order, which would split it.", "The remaining notes are on the crystal's structure and ground state.", "Without a U, the gap in r²SCAN+rVV10 of a compound with moments on an open d shell can be several times too narrow.", "r²SCAN+rVV10 can choose the wrong magnetic order, or give one to a crystal that really has none."], "caution": "Some of these results are doubtful; see the notes after them.", "structure": {"cell": {"a": 6.941, "b": 16.394, "c": 6.808}, "sites": [["Rb", "8j", 0.2254, 0.1756, 0], ["Li", "4a", 0, 0, 0.25], ["Ti", "4b", 0.5, 0, 0.25], ["Sb", "8j", 0.23, 0.41, 0]], "relaxed_in": "r²SCAN+rVV10", "starting_structure": "a guess, made by putting other elements into another crystal's structure, and relaxing or resizing it with learned potentials"}, "values": {"sites": {"Rb": {"Vzz_1e21_V_per_m2": -0.65, "asymmetry": 0.86, "isotope": "87Rb", "quadrupole_coupling_size_MHz": 2.11, "highest_NQR_line_MHz": 1.18}, "Li": {"Vzz_1e21_V_per_m2": 0.087, "asymmetry": 0.95, "isotope": "7Li", "quadrupole_coupling_size_MHz": 0.084, "highest_NQR_line_MHz": 0.048}, "Ti": {"Vzz_1e21_V_per_m2": -2.64, "asymmetry": 0.81, "isotope": "49Ti", "quadrupole_coupling_size_MHz": 15.8, "highest_NQR_line_MHz": 3.14}, "Sb": {"Vzz_1e21_V_per_m2": 9.56, "asymmetry": 0.44, "Vzz_axis": "at 88° to its shortest bond (to Ti)", "isotope": "121Sb", "quadrupole_coupling_size_MHz": 126, "highest_NQR_line_MHz": 36.4}}}, "ground_state": {"method": "r²SCAN+rVV10", "program": "dft", "energy_above_hull_meV_per_atom": 0, "magnetic_order": "antiferromagnetic"}, "notes_on_the_results": {"notes": ["By Löwdin's projections, Sb's p orbital along the axis of Vzz holds 1.50 electrons, and the two across it 1.48 each on average. These counts move charge from anions to cations, so they compare only between sites with like neighbours, and to about 0.03 electron. In our tests an imbalance of under 0.2 electron followed the gradient poorly.", "Where the asymmetry is near 1, Vzz's sign and axis say little."]}, "run_times": {"this_property": ["r²SCAN+rVV10 single point with electric field gradients (24 atoms, 64 k-points, spin-polarised): 91 s on 16 vCPUs (Intel Xeon).", "r²SCAN+rVV10 single point (24 atoms, 64 k-points, spin-polarised): 90 s on 16 vCPUs (AMD EPYC).", "Together these used 48 vCPU-minutes."]}}